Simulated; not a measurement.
{"material": "amorphous As₃₄Ag₂₁Se₂₃S₂₂", "nominal_atomic_percent": {"Ag": 21.0, "As": 34.0, "S": 22.0, "Se": 23.0}, "how_its_cells_were_made": "The learned potential PET-MAD-S 1.6 cooled 6 melts of about 100 atoms (starting temperature 1200 to 1400 K) at 13 to 15 K/ps, under 1 GPa and with its pressure corrected to DFT's, to 45% of their starting temperature, and then to 300 K in a few ps. VASP, in r²SCAN+rVV10 without spin, then relaxed each glass's atoms and volume at 0 K. The melts were cooled under a load, which was chosen to bring six trial glasses near their measured densities. So fast a quench leaves more disorder than a real glass has, and the composition may really crystallise or unmix.", "cells": 6, "density": {"method": "The volume that VASP's r²SCAN+rVV10 gave after the learned potential's quench.", "known_error": "It was about 4% under the measured density in 32 chalcogenide glasses and films.", "g_per_cm3": 5.16}, "thermal_conductivity": {"method": "Calculated by the harmonic theory of Allen and Feldman, in r²SCAN+rVV10 without spin, by our plane-wave PAW DFT code. That relaxed each cell's atoms again at its volume, to 0.003 eV/Å, and found its force constants by perturbation theory, at 420 eV and Γ. They were interpolated to 4×4×4 wavevectors, with the long-ranged forces of the Born charges. Those forces are left out in cells 1, 2, 3, 4 and 5, where the filled and empty levels at that k-point, which may be a defect's, lie within 0.5 eV, and the levels there are smeared by 0.05 eV. A mode's diffusivity sums its couplings to the others by the heat flux, and we gave that sum's delta function a Gaussian's standard deviation of 0.41 to 0.43 meV, which is four spacings of the lower half of the modes. The modes have Bose–Einstein statistics, and the structure is frozen at every temperature. Anharmonicity, the long free paths of sound waves, any electrons' heat and a film's interfaces are left out.", "known_error": "It usually reads low, and it failed its check on changes. For about 35 chalcogenide glasses and films at room temperature, it gave a median of about 0.75 of the measured value, and 0.6 to 1.15 for eight in ten. Most bulk selenides read about 0.7, as did Ge₂Sb₂Te₅, the best-measured film, while one laboratory's films and two Te-rich glasses mostly read high. It followed the changes among bulk Ge–Ga–Se glasses, but among like tellurides it did worse than assuming none. Other temperatures are unchecked, and many such glasses soften or crystallise below 600 K.", "numerical_tests": "In tests on about ten chalcogenide cells, another k-point moved the value at 300 K by up to 4%, and the recommended 500 eV by about 1% at most. Leaving out the Born charges' forces lowered it by 2 to 6%. VASP's force constants, with our own sum, gave 7% more in one cell. Twice the atoms moved GeSe₂'s by −1 ± 3%.", "at_300_k_w_per_m_k": 0.198, "its_standard_error_over_the_cells": 0.002, "by_cell_at_300_k_w_per_m_k": {"1": 0.201, "2": 0.193, "3": 0.201, "4": 0.2, "5": 0.197, "6": 0.193}, "thermal_diffusivity_at_300_k_mm2_per_s": 0.119, "by_temperature_w_per_m_k": {"100 K": 0.176, "150 K": 0.188, "200 K": 0.194, "250 K": 0.196, "300 K": 0.198, "400 K": 0.199, "500 K": 0.2, "600 K": 0.2}}, "minimum_thermal_conductivity": {"method": "Cahill and Pohl's formula, for comparison, with the speeds of sound from Voigt's averages of VASP's r²SCAN+rVV10 elastic constants. For those a learned potential proposed how the ions follow a strain.", "known_error": "It reads high. For about 35 chalcogenides, the value at 300 K was a median 1.3 times the measured one, and 1.1 to 2.1 for eight in ten. Such cells' Young's moduli average about 14% under the measured ones, so the speeds are probably a little low.", "longitudinal_and_transverse_speeds_km_per_s": [2.9, 1.42], "at_300_k_w_per_m_k": 0.38, "at_high_temperature_w_per_m_k": 0.39}, "thermodynamics": {"method": "Our harmonic sums over the same r²SCAN+rVV10 modes of our DFT code, at constant volume.", "known_error": "They weren't checked against measurements. They leave out anharmonicity, expansion, the glass transition and the configurational entropy.", "heat_capacity_j_per_g_k": {"100 K": 0.234, "150 K": 0.279, "200 K": 0.301, "250 K": 0.314, "300 K": 0.321, "400 K": 0.329, "500 K": 0.333, "600 K": 0.335}, "vibrational_entropy_at_300_k_j_per_k_and_mole_of_atoms": 40.6, "zero_point_energy_mev_per_atom": 27.6}, "vibrations": {"method": "Our sums over the same harmonic r²SCAN+rVV10 modes and Allen–Feldman diffusivities of our DFT code, with the cells pooled. A participation ratio is 1 where all atoms share a mode's energy equally.", "known_error": "They weren't checked against measurements. In four cells of various glasses, VASP's wavenumbers agreed within about 5 cm⁻¹ (root mean square). So small a cell describes the lowest band poorly, and overstates a localised mode's participation ratio.", "columns": ["per cent of the modes", "their mean diffusivity in mm²/s", "per cent of the conductivity at 300 K", "their mean participation ratio at Γ", "per cent of the infrared intensity at Γ, by the Born charges of cell 6"], "by_wavenumber_per_cm": {"0 to 50": [16.4, 0.26, 37.9, 0.29, 2.2], "50 to 100": [24.0, 0.178, 37.6, 0.42, 6.7], "100 to 150": [17.0, 0.104, 15.3, 0.34, 8.1], "150 to 200": [12.7, 0.047, 5.0, 0.18, 14.0], "200 to 250": [13.5, 0.023, 2.5, 0.12, 25.8], "250 to 300": [7.4, 0.019, 1.1, 0.09, 15.6], "300 to 350": [4.5, 0.01, 0.3, 0.04, 17.7], "350 to 400": [3.9, 0.011, 0.3, 0.04, 8.7], "400 to 450": [0.6, 0.0, 0.0, 0.02, 1.2], "450 to 500": [0.1, 0.0, 0.0, 0.02, 0.0]}}, "run_times": ["r²SCAN+rVV10 relaxation, perturbation theory and Allen–Feldman sums in our DFT code, 5 runs (99 to 101 atoms): 1,064 to 3,134 s each on 16 vCPUs (AMD EPYC).", "r²SCAN+rVV10 relaxation, perturbation theory with a field and Allen–Feldman sums in our DFT code (101 atoms): 2,891 s on 16 vCPUs (AMD EPYC)."]}